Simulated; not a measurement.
{"formula": "Sr3Pd4In4", "space_group": "I-43m", "property": "orbital make-up of the electronic states", "method": {"name": "r²SCAN, with Löwdin's projections of the states", "program": "our DFT code", "known_error": "In our tests on 61 crystals, our DFT code and VASP agreed within 0.05 eV on a centre and 1 point on a share nine times in ten, but another choice of orbitals often changes a share by 10 to 60% of itself, and typically moves a centre by 0.1 eV, or by 0.3 for an early metal's d and 0.7 for a metal's p."}, "notes": ["Our DFT code projects the states on free atoms' orbitals, made orthogonal by Löwdin's method, and our own script averages over energy, so counts and shares are approximate.", "A shell's centre is the mean energy of the middle 80% of its filled states, over all its element's atoms, and its marks are the means around their 10% and 90% points. Its count includes its share of the bonds, so a formally empty shell has one too.", "Energies are from the Fermi level, and states are counted down to −12 eV, or −17 for In 5s and In 5p. A shell may have gaps between its marks, so its centre is a mean and needn't be a level. Weight in a distant band can pull a mark far out, and the centre too.", "Densities of states are of both spins, and are converged to about 5%, except beside narrow peaks and in dips. Those at the Fermi level are averaged over about 0.1 eV, so beside a steep edge they take in its tail.", "The rest of the states lies in shells that aren't named, such as most elements' outer s, or in no orbital, as between the atoms. Most metals' empty p shells aren't projected on, so their neighbours' counts and shares take in part of that weight.", "The empty d shell of Sr is projected on for the shares, and not for the counts.", "The d shell of Sr is wide enough to take in part of the neighbours' states, so its weight at the Fermi level can be too high.", "These states are calculated without spin–orbit coupling, which would split In 5p."], "structure": {"cell": {"a": 8.245}, "sites": [["Sr", "6b", 0, 0.5, 0.5], ["Pd", "8c", 0.1249, 0.1249, 0.1249], ["In", "8c", 0.3066, 0.3066, 0.3066]], "relaxed_in": "r²SCAN", "starting_structure": "a calculated one from the Alexandria database"}, "values": {"filled_shells": {"Pd 4d": {"electrons_per_atom": 9.4, "centre_eV": -3.09, "lower_mark_eV": -4.4, "upper_mark_eV": -2.0}, "In 5s": {"electrons_per_atom": 1.4, "centre_eV": -5.6, "lower_mark_eV": -7.0, "upper_mark_eV": -1.6}, "In 5p": {"electrons_per_atom": 2.4, "centre_eV": -2.11, "lower_mark_eV": -4.4, "upper_mark_eV": -0.4}}, "states_at_the_fermi_level_per_eV_per_atom": 0.26, "mean_states_per_eV_per_atom_in_ranges_from_the_fermi_level": {"−1.5 to 0 eV": 0.46, "−0.3 to 0 eV": 0.33, "0 to 0.3 eV": 0.36, "0 to 1.5 eV": 0.45}, "shares_at_the_fermi_level_percent": {"In 5p": 44, "Sr 4d": 23, "Pd 4d": 18, "In 5s": 6, "the rest": 9}, "states_at_the_fermi_level_per_eV_per_atom_of_its_element": {"Sr 4d": 0.22, "Pd 4d": 0.13, "In 5s": 0.046, "In 5p": 0.31}}, "ground_state": {"method": "r²SCAN", "program": "our DFT code", "energy_above_hull_meV_per_atom": 55, "magnetic_order": "none"}, "notes_on_the_results": {"notes": ["Within 1.5 eV of the Fermi level the density of states, per eV and atom and averaged over about 0.1 eV, is highest (0.86) at +0.35 eV. It stays above half of that from +0.23 to +0.97 eV. Within 1.5 eV of the Fermi level it is lowest (0.17) at the lower end of that range.", "The remaining notes are on the crystal's structure and ground state.", "Another structure of this formula, one from Alexandria in space group Immm, lies 42 meV per atom below the crystal."]}, "run_times": {"this_property": ["Our DFT code, r²SCAN single point with density of states, 2 runs (11 atoms, 6×6×6 k-mesh, 11×11×11 k-mesh for the density of states): 33 to 36 s each on 16 vCPUs (Intel Xeon).", "Of these, the runs added for the analysis of the shells (methods run: r²SCAN) used 9.6 vCPU-minutes.", "Of these, the runs added for the analysis of the Fermi level (methods run: r²SCAN) used 8.8 vCPU-minutes.", "A calculation may also rest on runs that weren't added for it."]}}